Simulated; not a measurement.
{"formula": "BaZr(BO3)2", "space_group": "R-3c", "property": "electronic permittivity and Born charges", "method": {"name": "HSE06 perturbation theory, with the ions held, on the structure from r²SCAN", "program": "dft", "known_error": "In our tests of HSE06 on 19 crystals without moments, the electronic permittivity was typically 2% from the measured one, and at worst 35% too low."}, "notes": ["The indices and the reflectance, at normal incidence, hold well below the gap and above the vibrations, and the polarisability is by Clausius and Mossotti's relation. A single permittivity is a mean over directions, and the single index and the reflectance follow from the mean electronic permittivity. The principal indices are listed lowest first, and the birefringence is their spread.", "Tensors have x along a and y in the plane of a and b, and a Born tensor is that of the atom at its site's listed position, with a row for each direction of the field.", "The structure's stability wasn't tested in HSE06.", "The remaining notes are on the crystal's structure and ground state.", "The gap in r²SCAN is typically 20 to 30% too narrow, by our tests."], "values": {"electronic_permittivity": 3.13, "refractive_index": 1.77, "principal_refractive_indices": [1.679, 1.812, 1.812], "birefringence": 0.134, "reflectance_below_the_gap": 0.077, "electronic_polarisability_Å3_per_formula_unit": 13.0, "electronic_permittivity_tensor": [[3.29, 0, 0], [0, 3.29, 0], [0, 0, 2.82]], "born_charges_e": [{"site": "Ba", "mean": 2.73, "tensor": [[2.65, 0, 0], [0, 2.65, 0], [0, 0, 2.9]]}, {"site": "Zr", "mean": 5.21, "tensor": [[5.46, -0.31, 0], [0.31, 5.46, 0], [0, 0, 4.71]]}, {"site": "B", "mean": 2.41, "tensor": [[3.3, -0.2, 0], [0.2, 3.3, 0], [0, 0, 0.62]]}, {"site": "O", "mean": -2.13, "tensor": [[-2.81, -0.79, 0.73], [-0.76, -2.1, 0.16], [0.54, 0.01, -1.48]]}]}, "structure": {"cell": {"a": 5.173, "c": 34.043}, "sites": [["Ba", "6a", 0, 0, 0.25], ["Zr", "6b", 0, 0, 0], ["B", "12c", 0, 0, 0.1309], ["O", "36f", 0.0347, 0.459, 0.2968]], "relaxed_in": "r²SCAN", "starting_structure": "a measured one from the Crystallography Open Database"}, "ground_state": {"method": "r²SCAN", "program": "dft", "energy_above_hull_meV_per_atom": 0, "magnetic_order": "none"}, "run_times": {"this_property": ["HSE06 single point (20 atoms, 16 k-points): 29 s on 16 vCPUs (Intel Xeon).", "HSE06 DFPT permittivity and Born charges with their ground state (20 atoms, 16 k-points): 3.8 min on 16 vCPUs (AMD EPYC).", "Together these used 68 vCPU-minutes."]}}